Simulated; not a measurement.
{"step": "Al(C2H5)2* + CuI* → Al(C2H5)2I* + Cu*", "face": "η₂-CuAl(001)", "about": "Part of a network of reactions for the thermal atomic layer deposition of CuAl on itself. The slab was cut from the crystal at rev-vdW-DF2's lattice (a = 12.064, b = 4.085, c = 6.914 Å), and is 11.3 Å thick, with its lowest 70% of atoms held and Al and Cu outermost. That cell is monoclinic, with β = 124.9°. In rev-vdW-DF2 it had the lowest surface energy of 43 endings of 6 low-index faces that aren't polar, each in its smallest cell, at chemical potentials midway between those of the film's equilibria with its two neighbouring solids. In rev-vdW-DF2's tests of this slab with Cl, CO and an adatom, a finer k-mesh than the energies' moved an energy of adsorption by up to 0.02 eV (1.6%), a wider cell (where the site was the same) by 0.01 eV (1.1%), and more held layers by 0.05 eV (3.6%), where the percentages are of those energies' mean size. The film is taken to be this form of the crystal, though it may grow in another, or be amorphous.", "method": "Plane-wave PAW DFT in our DFT code. rev-vdW-DF2 made the structures and vibrations, from starts that learned potentials proposed, and r²SCAN+rVV10, optB88-vdW and RPBE are single points on those structures. optB88-vdW is close kin to rev-vdW-DF2, so their agreement shows little, and RPBE has no dispersion, so it binds large fragments too weakly. A star marks what is adsorbed. Each fragment is alone in its cell on a clean face, where a film that grows is crowded and rough. Energies are electronic, with no zero-point energy unless they say so. The slab is Al72Cu66, with its lowest 96 atoms held, in a cell of 1.48 nm² by 30 Å, with a dipole correction. Its k-mesh is 2×2 shifted for structures and 3×3 shifted for energies, which are extrapolated from a Gaussian smearing of 0.2 eV. Each energy had a search for lower electronic states. rev-vdW-DF2's also tested for a magnet, and the other methods have spin only where it found one. Wavenumbers are with the slab held still, so by the reduced mass the stretch of a bond to one of its atoms is too low, by up to about half where that atom is much the lighter. Reactants and products are each at their lowest found, and apart, from runs that aren't among those timed here. For a metal complex that any cycle doses, a whole silane, H2, O2, O3 and N2O, that is only among the forms in which it lands from the gas. Atoms count as bonded within 1.22 times the sum of their covalent radii plus 0.1 Å, and hollows of different stacking aren't told apart.", "search": "The learned potential PET-MAD began 18 scans and 40 guesses with the bonds half made, and refined the lowest, which it also tried at 24 other places. Another learned potential climbed from 32 copies of the lowest tops. DFT tried 2 of the lowest paths, and a lower one may exist. Moves between sites and conformers are taken to be faster than the step. One calculator jumped between all these structures, which is the likely cause of any warning on its trajectory's energy.", "known_errors": ["Against 15 barriers of small molecules on Ru, Rh, Ir and NiAl, derived from measurements (three are those of functionals that match molecular beams, one of them RPBE), the mean absolute error was 0.41 eV (46% of the mean size) in rev-vdW-DF2, 0.50 (55%) in r²SCAN+rVV10, 0.35 (39%) in optB88-vdW and 0.16 (18%) in RPBE. On average rev-vdW-DF2 put the 7 from the gas 0.56 eV (77%) too low, the 5 splittings on the surface 0.29 eV (31%) too low and the 3 recombinations 0.28 eV (22%) too high. In rev-vdW-DF2, 29 differences between them of over 0.2 eV (0.87 on average) were 58% off, and 86% had the right sign. So rev-vdW-DF2 missed our pass mark (0.2 eV and 25%, with differences under 50% off and 85% right in sign). RPBE met it. Trends between faces are barely tested. No measured case had a halogen, a precursor or a large ligand, or was on Mo or a silicide.", "In all 26 whole reactions that were checked against tabulated enthalpies (of metal halides, carbonyls and RuO₄), all four methods put the way from the gaseous precursor to the film too far uphill, by a mean 1.6 to 1.9 eV a molecule (47% to 57% of the mean size). Their spread doesn't show this error, and how it's shared among the steps is unknown.", "A random 162 steps were searched again on PET-MAD alone, about three times as hard and from another seed. In rev-vdW-DF2 its top was over 0.1 eV lower (about 14% of a typical barrier) in 24, and that much higher in 11. Only 10 of the lower ones were converged saddles that lead to the products, and those were at most 0.5 eV lower.", "As a test of the program alone, VASP made r²SCAN+rVV10 single points on the same structures for 1099 steps of smaller fragments without spin. Its barriers differed from our DFT code's by a mean 0.004 eV (0.6% of their mean size), and by at most 0.03."], "outcome": "The top is a saddle that was converged on DFT's forces, with a negative curvature along its mode. DFT relaxations from its two sides gave the structures before and after it. Those could stop at 0.05 eV/Å, so either may be a shelf and no true minimum.", "top_above_the_reactants_eV": {"rev-vdW-DF2": 0.76, "r²SCAN+rVV10": 0.88, "optB88-vdW": 0.71, "RPBE": 0.85, "range": "0.17 eV, 21% of their mean size (0.17 eV without RPBE)"}, "reaction_energy_eV": {"rev-vdW-DF2": 0.25, "r²SCAN+rVV10": 0.41, "optB88-vdW": 0.18, "RPBE": 0.34, "range": "0.23 eV, 78% of their mean size (0.23 eV without RPBE)", "signs": "agree"}, "rates": {"about": "By transition-state theory, at kT/h over the highest in free energy of the top and the two sides, with no tunnelling, diffusion or count of equivalent paths. Where two fragments meet, a constant is per site, and is to be multiplied by both coverages. The adsorbate's atoms vibrate harmonically on a rigid slab, with imaginary modes and those under 50 cm⁻¹ raised to that, which understates the entropy of what is loosely bound.", "°C": [200, 300, 400], "forward": {"rev-vdW-DF2_zero_point_change_to_the_top_eV": -0.01, "rev-vdW-DF2_prefactor_over_the_top_at_300_°C_per_s": "3.8e+12", "log10_rate_constant_per_s": {"rev-vdW-DF2": [4.6, 6.0, 7.0], "r²SCAN+rVV10": [3.4, 5.0, 6.1], "optB88-vdW": [5.1, 6.4, 7.4], "RPBE": [3.6, 5.2, 6.3], "range": [1.7, 1.4, 1.3], "range_without_RPBE": [1.7, 1.4, 1.3]}}, "backward": {"rev-vdW-DF2_zero_point_change_to_the_top_eV": -0.01, "rev-vdW-DF2_prefactor_over_the_top_at_300_°C_per_s": "4.9e+12", "log10_rate_constant_per_s": {"rev-vdW-DF2": [7.4, 8.3, 9.0], "r²SCAN+rVV10": [7.8, 8.6, 9.3], "optB88-vdW": [7.1, 8.1, 8.8], "RPBE": [7.3, 8.3, 9.0], "range": [0.7, 0.5, 0.5], "range_without_RPBE": [0.7, 0.5, 0.5]}}}, "in_rev-vdW-DF2": {"apart": {"Al(C2H5)2*": "Al to 3 Al and 2 Cu; C to 1 Al", "CuI*": "Cu to 3 Al and 2 Cu; I to 1 Al", "Al(C2H5)2I*": "Al to 1 Al and 1 Cu; C to 1 Al; I to 1 Al", "Cu*": "Cu to 3 Al and 2 Cu"}, "along_the_path": {"before": {"eV_against_the_top_on_the_structures_mesh": -0.25, "parting_Cu16–I17_Å": 2.58, "forming_Al1–I17_Å": 6.56, "bonded": "Al to 2 Al and 1 Cu; C to 1 Al; Cu to 3 Al and 2 Cu; I to 1 Al"}, "top": {"eV_against_the_top_on_the_structures_mesh": 0.0, "parting_Cu16–I17_Å": 3.88, "forming_Al1–I17_Å": 4.18, "bonded": "Al to 2 Al and 1 Cu; C to 1 Al; Cu to 3 Al and 2 Cu; I to 1 Al"}, "after": {"eV_against_the_top_on_the_structures_mesh": -0.33, "parting_Cu16–I17_Å": 4.89, "forming_Al1–I17_Å": 2.75, "bonded": "Al to 1 Al and 1 Cu; C to 1 Al; Cu to 3 Al and 2 Cu; I to 1 Al"}}, "at_the_top": {"bonds_to_the_slab_Å": {"Al1–Cu(s)": [2.33], "Al1–Al(s)": [2.63, 3.13], "C2–Al(s)": [2.24], "Cu16–Al(s)": [2.44, 2.48, 2.52], "Cu16–Cu(s)": [2.47, 2.53], "I17–Al(s)": [2.71]}, "own_bonds_Å": {"Al1–C2": 2.14, "C2–C5": 1.54, "Al1–C9": 1.97, "C9–C12": 1.54}, "bader_charge_e": -1.09, "bader_charges_e": {"Al1": 1.85, "C2": -0.88, "C5": 0.01, "C9": -0.66, "C12": 0.03, "Cu16": -0.7, "I17": -0.69}, "work_function_eV": {"clean": 4.1, "with_it": 4.04}, "d_band_centre_of_the_bonded_atoms_when_clean_eV": -3.58, "largest_move_of_a_slab_atom_Å": 0.29, "wavenumbers_cm-1": "24i 26 32 38 63 81 89 99 113 118 129 131 148 163 183 211 243 256 296 406 490 601 627 872 902 927 939 962 963 1158 1168 1196 1209 1354 1362 1364 1397 1414 1440 1445 1454 2828 2900 2912 2918 2928 2962 2967 2974 2980 2984", "structure_Å": "Al1 0.00 0.00 2.11; C2 -1.05 -1.85 2.34; H3 -1.30 -2.82 1.84; H4 -0.26 -2.19 3.04; C5 -2.31 -1.39 3.10; H6 -3.13 -1.19 2.40; H7 -2.65 -2.16 3.81; H8 -2.15 -0.47 3.68; C9 0.81 0.39 3.87; H10 0.72 1.47 4.06; H11 0.24 -0.12 4.67; C12 2.29 -0.04 3.88; H13 2.77 0.20 4.85; H14 2.87 0.47 3.10; H15 2.40 -1.12 3.72; Cu16 -5.30 5.49 1.07; I17 -3.34 2.47 2.53; Al(s) 2.08 -0.65 -0.15; Cu(s) 0.12 0.87 -0.05; Al(s) -0.64 -1.63 0.15; Cu(s) -5.43 5.37 -1.39; Al(s) -6.81 7.10 -0.06; Al(s) -5.39 3.17 0.07; Cu(s) -7.47 4.67 0.05; Al(s) -3.14 6.18 0.17; Al(s) -1.94 2.29 0.22"}}, "notes": ["Whatever has over nine atoms other than H, or touched its own image, is in a wider cell than the rest. Each energy is taken against its own cell's clean slab."], "run_times": ["a search for a fragment's poses with the learned potential PET-MAD (153 atoms): 2,000 s on 16 vCPUs (Intel Xeon).", "a search for a step's saddles with the learned potential PET-MAD (155 atoms): 2,291 s on 16 vCPUs (Intel Xeon).", "rev-vdW-DF2 search for a saddle and its ends in our DFT code, with the learned potential PET-MAD choosing the steps, 2 runs (155 atoms): 692 to 1,195 s each on 16 vCPUs (AMD EPYC).", "rev-vdW-DF2 relaxation of a slab in our DFT code (138 atoms): 83 s on 16 vCPUs (AMD EPYC).", "rev-vdW-DF2 single point on a slab in our DFT code, with a search for lower electronic states, 3 runs (138 to 155 atoms): 58 to 1,951 s each on 16 vCPUs (AMD EPYC, Intel Xeon).", "r²SCAN+rVV10 single point on a slab in our DFT code, with a search for lower electronic states, 2 runs (138 to 155 atoms): 311 to 312 s each on 16 vCPUs (AMD EPYC).", "optB88-vdW single point on a slab in our DFT code, with a search for lower electronic states, 2 runs (138 to 155 atoms): 99 to 238 s each on 16 vCPUs (AMD EPYC, Intel Xeon).", "RPBE single point on a slab in our DFT code, with a search for lower electronic states, 2 runs (138 to 155 atoms): 93 to 166 s each on 16 vCPUs (AMD EPYC, Intel Xeon).", "searches for saddles and their ends with a learned potential, and not DFT (155 atoms): 17 s on one shared H100.", "rev-vdW-DF2 force constants of an adsorbate by finite differences in our DFT code, 3 runs (155 atoms): 798 to 1,258 s each on 16 vCPUs (AMD EPYC)."]}